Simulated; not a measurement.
{"formula": "Hf2Co2Ir2GaAl", "space_group": "P-4m2", "property": "magnetic moments under pressure", "method": {"name": "r²SCAN, from cells of slightly less and more volume with the shape and atoms relaxed, at 0 K", "program": "dft", "known_error": "In our tests of r²SCAN on three strongly magnetic metals, the net moment's fall with pressure was within 12% of the measured one in two of them, but three times too small in YFe₂, and in 29 crystals whose d ln m/d ln V was 1 or more, another meta-GGA found no magnetic order in half, and typically differed by a factor of two in the rest."}, "notes": ["The values leave out spin–orbit coupling.", "The remaining notes are on the crystal's structure and ground state.", "r²SCAN can give a metal moments that are too large, or that the real one lacks, and can choose the wrong order."], "values": {"log_moment_slope_with_log_volume": 1.1, "hydrostatic_bulk_modulus_GPa": 197}, "structure": {"cell": {"a": 4.378, "c": 6.197}, "sites": [["Hf", "1a", 0, 0, 0], ["Hf", "1c", 0.5, 0.5, 0.5], ["Co", "2g", 0, 0.5, 0.2505], ["Ir", "2g", 0, 0.5, 0.7469], ["Ga", "1b", 0.5, 0.5, 0], ["Al", "1d", 0, 0, 0.5]], "relaxed_in": "r²SCAN", "starting_structure": "a calculated one from the Open Quantum Materials Database"}, "ground_state": {"method": "r²SCAN", "program": "dft", "energy_above_hull_meV_per_atom": 0, "magnetic_order": "antiferromagnetic"}, "notes_on_the_results": {"notes": ["With 2% less and more volume (steps of 0.02 in ln V), and the shape and atoms relaxed, in the same magnetic order, the pressure changes by +4.11 and −3.75 GPa, which is a bulk modulus of 197 GPa. Each 1% of volume changes a by 0.34% and c by 0.33%.", "The integral of the spin density's size, which is 0.47 μB per atom, changes by −2.20% when squeezed and by +2.20% when stretched, so d ln m/d ln V is 1.10."]}, "run_times": {"this_property": ["r²SCAN relaxation in a fixed cell, 5 runs (8 atoms, 720 k-points, spin-polarised): from 24 s (2 steps) to 61 s (3 steps) on 16 vCPUs, summing to 2.9 min."]}}